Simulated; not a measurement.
{"formula": "ScMnCo4", "space_group": "F-43m", "property": "electric field gradients and quadrupole couplings", "method": {"name": "r²SCAN", "program": "dft", "known_error": "In our tests on 74 crystals, none a known magnet or with a U, 83 quadrupole couplings lay typically 10% from the measured ones, but small ones can be far off, and in four salts with nearly degenerate d orbitals Fe's Mössbauer splittings were mostly 1.6 to 3 times too large."}, "notes": ["The gradients are for atoms at rest. Vzz is the tensor's principal value of largest size. A coupling is the size of eQVzz/h, for the isotope's tabulated quadrupole moment Q (Stone, IAEA, INDC(NDS)-0833, 2021).", "The gradients are those of the magnetic state, whose order, uneven filling of the orbitals or slight distortion can give a site a gradient or an asymmetry that the structure's symmetry forbids. Where it makes a site's atoms differ, the largest is given. An NQR line leaves out the hyperfine field of that order, which would split it.", "The remaining notes are on the crystal's structure and ground state.", "r²SCAN can give a metal moments that are too large, or that the real one lacks, and can choose the wrong order."], "values": {"sites": {"Sc": {"Vzz_1e21_V_per_m2": 0.0}, "Mn": {"Vzz_1e21_V_per_m2": 0.0}, "Co": {"Vzz_1e21_V_per_m2": -3.18, "asymmetry": 0.0, "Vzz_axis": "along ⟨111⟩", "isotope": "59Co", "quadrupole_coupling_size_MHz": 32.3, "highest_NQR_line_MHz": 6.91}}}, "structure": {"cell": {"a": 6.781}, "sites": [["Sc", "4a", 0, 0, 0], ["Mn", "4c", 0.25, 0.25, 0.25], ["Co", "16e", 0.6246, 0.6246, 0.6246]], "relaxed_in": "r²SCAN", "starting_structure": "a guess, made by putting other elements into another crystal's structure, and relaxing or resizing it with learned potentials"}, "ground_state": {"method": "r²SCAN", "program": "dft", "energy_above_hull_meV_per_atom": 0, "magnetic_order": "ferromagnetic"}, "notes_on_the_results": {"notes": ["Among the atoms of Co, Vzz lies along 4 different directions.", "By Löwdin's projections, Co's d orbitals hold 7.79 electrons, and dxy + dx²−y² − (dxz + dyz)/2 − dz² is +0.09, with z along the axis of Vzz. These counts move charge from anions to cations, so they compare only between sites with like neighbours, and to about 0.03 electron. A positive imbalance makes Vzz more positive, but uneven p orbitals, which aren't counted, often outweigh it."]}, "run_times": {"this_property": ["r²SCAN single point with electric field gradients (6 atoms, 17×17×17 k-mesh, spin-polarised): 39 s on 16 vCPUs (AMD EPYC).", "r²SCAN single point with electric field gradients (6 atoms, 13×13×13 k-mesh, spin-polarised): 66 s on 4 vCPUs (AMD EPYC).", "r²SCAN single point (6 atoms, 11×11×11 k-mesh, spin-polarised): 50 s on 4 vCPUs (AMD EPYC).", "Together these used 18 vCPU-minutes."]}}